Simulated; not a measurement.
{"property": "binding energies and charge levels of a defect pair", "host": "anatase TiO₂", "formula": "TiO2", "space_group": "I4_1/amd", "defect": "Al on a site of Ti next to an interstitial H", "symbol": "Al_Ti–H_i", "method": "The defects' values and the gaps are calculated by DFT, and not measured. The main ones are the hybrid HSE06's, with r²SCAN's beside them where those were obtained. The program is the DFT code, a plane-wave PAW code, at 420 eV, with one mean-value k-point in each supercell. In every functional the cell is held at r²SCAN's lattice, and the host's sites and the distances between them are r²SCAN's. At each charge r²SCAN relaxed many starts in the small cell (sites, bonds made or broken, spins and random moves), and the best of those in the main cell. HSE06 then relaxed the best few at the charges that might be stable, with further starts where a carrier might settle on one atom. Charged cells have Kumagai and Oba's correction (Phys. Rev. B 89, 195205), by our own code, with the static permittivity. Band edges are the perfect crystal's in the same functional, a hybrid's from a coarse mesh plus r²SCAN's change to a fine one, and they aren't shifted to the measured gap. As a check of the size, r²SCAN's lowest structures were relaxed again in the large cell. There is no spin–orbit coupling, dispersion term or vibrational energy. Each run's spin is collinear and fixed. Open shells with no net spin were tried only on dangling bonds in a covalent crystal, or where some moments had turned over by themselves. Holes on separate anions were mostly tried only with parallel spins, so their net spin is undecided.", "known_error": "Against 60 measured levels of pairs, most of them in Si and none a deep one in an oxide, this method's HSE06 missed by 0.09 eV on average and by at most 0.42, so close levels or spins may be in the wrong order, and 14 of the 60 came out metastable or at or beyond a band's edge. Against 18 measured binding energies HSE06 missed by 0.21 eV on average and by at most 0.74, nearly always binding too strongly. Other functionals' values weren't checked against measurements. Levels in wide-gap oxides and nitrides are probably less sure, since they move with the share of exact exchange. The large cell moved about 95% of r²SCAN's levels and bindings by 0.09 eV or less, though it tends to move a layered host's further. Searching 61 defects again, with three times the random moves, found a lower state in HSE06 for 5 of them, by 0.2 to 0.5 eV, and at 7 of 183 stable charges.", "definitions": "The two parts are nearest neighbours of their kinds of site, and an interstitial lies beside its partner or on an atom beside it. A binding energy is the separate parts' energy less the pair's, so it's positive where they attract. At a fixed charge the parts share it in the cheapest way that their counted states allow, which may leave a hole (h⁺) or an electron (e⁻) to the crystal. At a given Fermi level each has its own stable charge, and electrons come and go at that level. A neutral defect is the lowest of its neutral state and its charged ones with their carriers given to the crystal, at the band's edge or self-trapped. Each charge has the lowest sites, shape and spin that were found for it, so a level may join states on unlike sites. Levels are thermodynamic. Stable charges, structures and unlabelled values are HSE06's. A level at or just beyond an edge is of a localised state, and may lie inside the real gap, above all where HSE06's is too narrow. Another functional's values are for the same charges, from its own valence band, and may lie outside its own gap. They're left out where no such state was obtained in it, or its lowest isn't counted. A state isn't counted if a carrier has over 30% of its weight spread on the far half of the atoms, so shallow, hydrogen-like levels are missing, and such a donor or acceptor shows as charged across the gap. Nor is one in which the host breaks down at an extreme charge, by joining its anions with more holes than the parts bring or by further atoms leaving their sites, though most that have a milder charge's shape do count, as do most pairs with v_O at +2. Such states weren't searched in full. A state's energy is its cell's less the perfect cell's, with its electrons exchanged at the valence band's top and no reservoir for its atoms. Its nearest atoms are in Å from its middle. An atom's moment is the spin in its share of the cell, which can be a neighbour's dangling bond's. A small v is a vacancy.", "notes_with_values_in_HSE06_unless_they_name_another_method": ["Some of these results are doubtful; see the notes after them."], "band_gap_eV": {"HSE06": 3.65, "r2SCAN": 2.53}, "binding_energies": {"at_fixed_charge": [{"reaction": "Al_Ti(0) + H_i(+1) → Al_Ti–H_i(+1)", "binding_eV": {"HSE06": 0.15, "r2SCAN": 0.13, "r2SCAN_in_the_large_cell": 0.13}}, {"reaction": "Al_Ti(-1) + H_i(+1) → Al_Ti–H_i(0)", "binding_eV": {"HSE06": 0.23, "r2SCAN": 0.22, "r2SCAN_in_the_large_cell": 0.23}}], "by_fermi_level_in_HSE06": [{"fermi_level": "the host's own trapped hole's", "reaction": "Al_Ti(+1) + H_i(+1) + e⁻ → Al_Ti–H_i(+1)", "doubt": "Undecided, since in HSE06 it would move by -0.8 eV with the rearranged states that aren't counted.", "binding_eV": {"HSE06": 0.04}}, {"fermi_level": "mid-gap", "reaction": "Al_Ti(-1) + H_i(+1) → Al_Ti–H_i(0)", "binding_eV": {"HSE06": 0.23}}, {"fermi_level": "the conduction band's bottom", "reaction": "Al_Ti(-1) + H_i(+1) → Al_Ti–H_i(0)", "binding_eV": {"HSE06": 0.23}}], "between_neutral_defects_in_HSE06": {"binding_eV": {"HSE06": 3.13}, "with_their_carriers_in_the_crystal": ["H_i(+1)"]}}, "stable_charges_in_HSE06": [1, 0], "charge_transition_levels": [{"transition": "(+1/0)", "above_valence_band_eV": {"HSE06": 0.66, "r2SCAN": 0.01, "r2SCAN_in_the_large_cell": 0.0}, "below_conduction_band_in_HSE06_eV": 2.99}], "parts_alone": {"Al_Ti": {"stable_charges_in_HSE06": [1, 0, -1], "charge_transition_levels": [{"transition": "(+1/0)", "above_valence_band_eV": {"HSE06": 0.61, "r2SCAN": -0.02, "r2SCAN_in_the_large_cell": -0.02}, "below_conduction_band_in_HSE06_eV": 3.04}, {"transition": "(0/-1)", "above_valence_band_eV": {"HSE06": 0.74, "r2SCAN": 0.1, "r2SCAN_in_the_large_cell": 0.11}, "below_conduction_band_in_HSE06_eV": 2.9}]}, "H_i": {"stable_charges_in_HSE06": [1], "charge_transition_levels": []}}, "states": [{"method": "HSE06", "charge": 1, "stable_for_fermi_levels_eV": [0.0, 0.66], "net_spin_μB": 1, "structure": "One H lies between the sites, with 1 O at 0.97 Å. One Al lies on a 6-fold site of Ti, with 6 O at 1.84 to 1.98 Å. Those two atoms are 2.44 Å apart. Its largest moments, in μB, are 0.88 on O.", "energy_eV": {"HSE06": 1945.298}, "of_which_Kumagai_Oba_correction_eV": -0.032, "nearest_atoms": ["H -0.58 0.00 1.07", "Al 0.58 0.00 -1.07", "O 0.37 0.00 0.90", "O -1.21 0.00 -1.47", "O 0.73 0.00 -2.96", "O 2.50 0.00 -1.20", "O 0.74 1.88 -0.65", "O 0.74 -1.88 -0.65", "O -1.21 1.91 1.73", "O -1.20 -1.92 1.73", "Ti 0.72 2.03 1.31", "Ti 0.72 -2.04 1.31", "O -3.02 0.00 0.91"], "next_state_found": {"method": "HSE06", "higher_by_eV": {"HSE06": 0.06}, "net_spin_μB": 1, "structure": "One Al lies on a 6-fold site of Ti, with 6 O at 1.86 to 2.07 Å and 1 H at 2.31 Å. One H lies between the sites, with 1 O at 0.97 Å. Those two atoms are 2.31 Å apart. Its largest moments, in μB, are 0.87 on O."}}, {"method": "HSE06", "charge": 0, "stable_for_fermi_levels_eV": [0.66, 3.65], "net_spin_μB": 0, "structure": "One Al lies on a 6-fold site of Ti, with 6 O at 1.86 to 1.97 Å and 1 H at 2.29 Å. One H lies between the sites, with 1 O at 0.97 Å. Those two atoms are 2.29 Å apart.", "energy_eV": {"HSE06": 1945.959}, "of_which_Kumagai_Oba_correction_eV": 0, "nearest_atoms": ["Al 0.61 -0.97 0.07", "H -0.61 0.97 -0.07", "O 0.35 0.96 -0.21", "O 0.60 -2.78 -0.35", "O 2.46 -0.84 0.43", "O 0.59 -0.93 1.98", "O 0.62 -0.85 -1.85", "O -1.29 -0.91 0.44", "O -1.30 2.91 0.48", "Ti 0.63 3.03 0.08", "O -3.13 1.01 -0.37", "Ti 0.60 0.96 -2.41"], "next_state_found": {"method": "HSE06", "higher_by_eV": {"HSE06": 0.09}, "net_spin_μB": 0, "structure": "One Al lies on a 6-fold site of Ti, with 6 O at 1.89 to 2.00 Å and 1 H at 2.44 Å. One H lies between the sites, with 1 O at 0.97 Å. Those two atoms are 2.44 Å apart."}}, {"method": "HSE06", "charge": -1, "stable_for_fermi_levels_eV": null, "net_spin_μB": 1, "structure": "One Al lies on a 6-fold site of Ti, with 6 O at 1.86 to 1.98 Å and 1 H at 2.29 Å. One H lies between the sites, with 1 O at 0.97 Å. Those two atoms are 2.29 Å apart. Its largest moments, in μB, are 0.79 on Ti.", "energy_eV": {"HSE06": 1949.897}, "of_which_Kumagai_Oba_correction_eV": 0.072}], "search": {"charges_tried": [-2, -1, 0, 1, 2], "r2SCAN_relaxations_in_the_small_cell": 265, "r2SCAN_relaxations_in_the_main_cell": 25, "HSE06_relaxations": 18}, "host_crystal": {"lattice": "relaxed in r²SCAN", "primitive_cell_Å": ["-3.7778 0.0000 0.0000", "0.0000 -3.7778 0.0000", "1.8889 1.8889 4.7916"], "atoms_Å": ["Ti 0.0000 -0.9445 1.1979", "Ti -1.8889 -0.9445 3.5937", "O 0.0000 -2.8334 0.7885", "O -1.8889 0.9445 4.0031", "O 0.0000 -0.9445 3.1843", "O -1.8889 -0.9445 1.6073"], "static_permittivity_in_r2SCAN_xx_yy_zz": [57.0, 57.0, 27.0], "supercells": {"small": {"atoms": 72, "nearest_image_Å": 9.6}, "main": {"atoms": 162, "nearest_image_Å": 12.8, "matrix": [[2, -1, 2], [1, -2, -2], [4, 1, 1]], "k_point": [0.23, -0.23, -0.208]}, "large": {"atoms": 324, "nearest_image_Å": 16.5}}}, "notes_on_the_results": {"notes_with_values_in_HSE06_unless_they_name_another_method": ["Al_Ti–H_i(+2) has a state in which atoms of the host have joined or left their sites to take the further holes, which isn't counted. It would lie under the less positive charges for a Fermi level below 1.02 eV.", "Al_Ti(+1) has a state in which atoms of the host have joined or left their sites to take the further holes, which isn't counted. It would lie under the less positive charges for a Fermi level below 1.10 eV. The state that is given lies 0.86 eV above it.", "Al_Ti(+2) has a state in which atoms of the host have joined or left their sites to take the further holes, which isn't counted. It would lie under the less positive charges for a Fermi level below 1.19 eV.", "In HSE06 the host traps a hole by itself, 0.51 eV from the band's edge, so a further one that a defect holds no more than 0.05 eV deeper isn't counted."]}, "run_times": ["search of many r²SCAN relaxations, four at a time, in the small cell, 8 runs (72 to 73 atoms): 690 to 1,376 s each on 16 vCPUs (AMD EPYC, Intel Xeon).", "r²SCAN relaxation, in the main cell, 26 runs: 55 to 486 s each on 8 vCPUs (AMD EPYC).", "HSE06 band edges, in the primitive cell (6 atoms): 9 s on 32 vCPUs (AMD EPYC).", "r²SCAN band edges, in the primitive cell, 2 runs (6 atoms): 6 to 23 s each on 32 vCPUs (AMD EPYC).", "HSE06 relaxation, in the main cell, 19 runs: 6 to 34 s each on one H100.", "r²SCAN relaxation, in the large cell, 4 runs: 5 to 13 s each on one H100."]}